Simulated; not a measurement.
{"formula": "Cu3VS4", "space_group": "P-43m", "property": "the optical frequencies, with the atoms that move in each", "method": {"name": "lattice dynamics at Γ, starting from the crystal as relaxed in rVV10", "program": "VASP 6.6.1", "run_in": "rVV10", "as_run": ["VASP calculated the vibrations at Γ from displacements in rVV10, for the relaxed crystal."], "in_general": "The harmonic frequencies at the zone centre of the primitive cell are calculated in the ground state's own method and magnetic order, for a metal or an insulator. They leave out the longitudinal shift, anharmonicity and the rest of the zone, so they can't show that a crystal is stable. Against 15 or more crystals' measurements, r²SCAN's and HSE06's highest frequency was typically 2 or 3% off, more if soft. Our DFT code gives the force constants, or VASP the forces on displaced atoms, from which our own scripts take them. The scripts impose the crystal's symmetry and the acoustic sum rule, and find the modes."}, "notes": ["VASP calculated the vibrations at Γ from displacements in rVV10, for the relaxed crystal."], "values": {"lowest_optical_vibration_at_Γ_in_cm⁻¹": 85, "highest_vibration_at_Γ_without_the_longitudinal_shift_in_cm⁻¹": 421}, "structure": {"cell": {"a": 5.419}, "sites": [["Cu", "3c", 0, 0.5, 0.5], ["V", "1b", 0.5, 0.5, 0.5], ["S", "4e", 0.2612, 0.2612, 0.2612]], "relaxed_in": "rVV10", "starting_structure": "a measured one from the Crystallography Open Database"}, "notes_on_the_results": {"notes": ["Optical vibrations at Γ in cm⁻¹, each with the element that has the largest share of its kinetic energy: 85 (×3, 85% Cu), 151 (×3, 91% Cu), 200 (×3, 38% Cu), 262 (×3, 85% S), 280 (×3, 81% S), 300 (×2, 100% S), 367 (100% S), 421 (×3, 51% V). In a polar crystal these are the transverse frequencies.", "Each element's frequency in cm⁻¹, if one of its atoms moved in every primitive cell, all in step, with the other atoms held, as a root mean square over sites and directions: Cu 154, V 321 and S 285. The root mean square of all the frequencies at Γ, with the three acoustic ones as zero, is 250 cm⁻¹."]}, "run_times": {"this_calculation": ["VASP, rVV10 forces in one displaced cell for Γ phonons, 5 runs (8 atoms, 128 k-points): 3.3 to 5.0 min each on 16 vCPUs (AMD EPYC), summing to 20 min."]}}